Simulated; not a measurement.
{"formula": "AmSb3O9", "space_group": "Cmcm", "property": "orbital make-up of the electronic states", "method": {"name": "r²SCAN, with Löwdin's projections of the states", "program": "our DFT code", "known_error": "In our tests on 61 crystals, our DFT code and VASP agreed within 0.05 eV on a centre and 1 point on a share nine times in ten, but another choice of orbitals often changes a share by 10 to 60% of itself, and typically moves a centre by 0.1 eV, or by 0.3 for an early metal's d and 0.7 for a metal's p."}, "notes": ["Our DFT code projects the states on free atoms' orbitals, made orthogonal by Löwdin's method, and our own script averages over energy, so counts and shares are approximate.", "A shell's centre is the mean energy of the middle 80% of its filled states, over all its element's atoms, and its marks are the means around their 10% and 90% points. Its count includes its share of the bonds, so a formally empty shell has one too.", "What a shell has below the lowest energy that is counted, as in the 2s bands of N, O and F, is left out, so its count can be short.", "Energies are from the valence-band top, and states are counted down to −12 eV, or −17 for Sb 5s. A shell may have gaps between its marks, so its centre is a mean and needn't be a level. Weight in a distant band can pull a mark far out, and the centre too.", "In reality the 5f states of Am are much changed by spin–orbit coupling and by correlation, which are left out, so their figures are only a rough guide.", "The shares of the highest filled and the lowest empty state are means over any states that are degenerate with them. Those within 0.3 eV can differ, since a flatter band nearby can outweigh that state.", "The rest of the states lies in shells that aren't named, such as most elements' outer s, or in no orbital, as between the atoms. Most metals' empty p shells aren't projected on, so their neighbours' counts and shares take in part of that weight.", "The d shell of Am is wide enough to take in part of the neighbours' states, so its weight in the filled states can be too high.", "These states are calculated without spin–orbit coupling, which would split Sb 5p.", "The remaining notes are on the crystal's structure and ground state.", "Nearly all the compounds of Am from which the hull is built are copies of like elements' compounds, so a missing competing phase is likelier than usual.", "A partly filled 5f shell has several states in r²SCAN, and a calculation can end in one that is up to 0.1 eV per atom above the lowest, with another gap and another ranking of the magnetic orders. In our tests against measurement, r²SCAN bound trivalent americium too weakly, by about 0.8 eV for each Am atom, and tetravalent by 0.4. So it can make americium divalent where it really isn't.", "The ground state's moments on americium are the spins alone, without the orbital moments that spin–orbit coupling brings. In trivalent americium, the usual kind, the orbital moment cancels the spin, so americium may really have no moment.", "r²SCAN puts the filled 5f levels of americium too high and the empty ones too low, so the real gap may be much wider than r²SCAN's, as it was by 1.5 to 2 eV in our tests of three dioxides.", "The ground state's two gaps alone don't show whether spin–orbit coupling has inverted the bands.", "With spin–orbit coupling a gap in r²SCAN is usually too narrow, unless the bands are inverted, so it needn't be nearer the real one than the gap without.", "r²SCAN can choose the wrong magnetic order, or give one to a crystal that really has none."], "caution": "The crystal's structure or ground state is in some doubt; see the notes after the results.", "structure": {"cell": {"a": 6.547, "b": 8.847, "c": 11.663}, "sites": [["Am", "4c", 0, 0.2571, 0.25], ["Sb", "4a", 0, 0, 0], ["Sb", "8f", 0, 0.3768, 0.5923], ["O", "4c", 0, 0.554, 0.25], ["O", "8f", 0, 0.1622, 0.6177], ["O", "8f", 0, 0.3957, 0.0751], ["O", "16h", 0.1951, 0.1147, 0.0996]], "relaxed_in": "r²SCAN", "starting_structure": "a guess, made by putting other elements into another crystal's structure, with its cell estimated from like compounds, by learned potentials and a fit to DFT's volumes"}, "values": {"filled_shells": {"Am 6d": {"electrons_per_atom": 1.0, "centre_eV": -3.85, "lower_mark_eV": -6.4, "upper_mark_eV": -2.2}, "Am 5f": {"electrons_per_atom": 6.2, "centre_eV": -0.42, "lower_mark_eV": -2.1, "upper_mark_eV": 0.0}, "Sb 5s": {"electrons_per_atom": 0.7, "centre_eV": -9.14, "lower_mark_eV": -10.5, "upper_mark_eV": -6.3}, "Sb 5p": {"electrons_per_atom": 1.1, "centre_eV": -5.73, "lower_mark_eV": -7.7, "upper_mark_eV": -3.7}, "O 2p": {"electrons_per_atom": 5.0, "centre_eV": -3.44, "lower_mark_eV": -7.0, "upper_mark_eV": -1.7}}, "shares_within_0.3_eV_of_the_valence_band_top_percent": {"Am 5f": 92, "O 2p": 6, "the rest": 1}, "shares_within_0.3_eV_of_the_conduction_band_bottom_percent": {"Am 5f": 88, "O 2p": 8, "Am 6d": 1, "the rest": 2}, "shares_of_the_highest_filled_state_percent": {"Am 5f": 93, "O 2p": 5, "Am 6d": 1, "the rest": 1}, "shares_of_the_lowest_empty_state_percent": {"Am 5f": 92, "O 2p": 3, "Sb 5s": 1, "Sb 5p": 1, "the rest": 3}, "other_spins_edge_below_the_valence_band_top_eV": 0.97, "other_spins_edge_above_the_conduction_band_bottom_eV": 0.8, "top_and_bottom_have_opposite_spins": false}, "ground_state": {"method": "r²SCAN", "program": "our DFT code", "energy_above_hull_meV_per_atom": 0, "magnetic_order": "ferromagnetic", "kind_of_order_is_decided_in_this_method": false}, "notes_on_the_results": {"notes": ["The remaining notes are on the crystal's structure and ground state.", "The magnetic order is undecided, since the lowest states are too close to rank with confidence.", "The gap depends on the order: in r²SCAN and on the same k-points, another state, with opposed spins and no net moment, has a gap that is 0.07 eV wider."]}, "run_times": {"this_property": ["Our DFT code, r²SCAN single point with density of states (26 atoms, 108 k-points, 605-point k-mesh for the density of states, spin-polarised): 61 s on 16 vCPUs (AMD EPYC)."]}}